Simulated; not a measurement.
{"property": "migration barrier of a dopant or an impurity", "host": "WS2", "host_structure": "bulk 2H", "guest": "P", "defect": "interstitial P", "charge": -1, "unpaired_electrons": 0, "choice_of_charge": "A rough first look in r²SCAN tried the charges +3, +1, 0 and −1. This one was taken as the lowest of those over part of the gap. It needn't be the stable one at a given Fermi level.", "definition": "The highest point of the lowest path that was found on which the guest can travel without end in at least one direction, counted from the defect's lowest form (a form is a relaxed local minimum), at a fixed charge and spin. As for diffusion in equilibrium, the path needn't pass through that form, though a guest that starts there has to get out of it first. The guest may take a host atom's site while that atom stays beside it (within 3.3 Å for the lowest form, unless the path has a lower one, and about 4.7 Å on the way, or 0.3 Å more in the larger cell). It leaves out the energy to form the defect, and any trapping at others.", "method": "Plane-wave PAW DFT in our DFT code, on the host's measured lattice (Schutte et al., 1987, doi:10.1016/0022-4596(87)90057-0), with the supercell fixed and all atoms free, but for one far atom in each layer, whose two coordinates along the layer were fixed to keep the layers in register. Forms were relaxed from many starts and joined by climbing-image elastic bands, in r²SCAN at 420 eV, in 72 sites with one mean-value k-point. The search then went on from its low forms and hops in 192 sites with one mean-value k-point. In all it took 153 relaxations and 129 bands in r²SCAN. r²SCAN's barrier is from single points on the deciding structures, at 520 eV with 2×2×2 k-points. HSE06's adds to each of those the change from r²SCAN to HSE06 in the 72-site cell, where both relaxed the forms and the bands. HSE06 had no search of its own. The barrier has no spin polarisation. Single points at 420 eV, with the searches' k-points, then tested the lowest form and the highest saddle against r²SCAN's triplet and, if that lay under 2.5 eV above, against a start with opposite spins. Warnings about magnetism can come from those. A charged cell has a uniform background, and no correction, which would nearly cancel in a barrier. There is no zero-point, thermal, spin–orbit or added dispersion term.", "known_errors": "Against measured barriers of interstitials, r²SCAN missed 13 in covalent semiconductors, mostly silicon, by 0.11 eV on average (at worst 0.75 too low); 5 of H, Li and He in TiO₂, SnO₂ and In₂O₃ by 0.42 eV on average (at worst 1.15 too low); and 10 loosely measured ones, most in nitrides, by 0.43 eV on average (at worst 1.15 too low). HSE06 did about as well. None was of a halogen or in HfO₂, ZrO₂ or Al₂O₃, and a measured barrier can include trapping or be along a harder direction. The search can miss a lower form or path. A second one, with other random starts and twice the effort, moved 3 of 97 barriers by over 0.1 eV. VASP, on the same structures, came within 0.02 eV of 18 r²SCAN barriers of closed-shell defects in hosts with a gap, on average, and 0.11 at worst.", "migration_barrier_eV": {"r2SCAN": 2.13, "HSE06": 2.37}, "r2SCAN_barrier_is_for_travel": "within the (0 0 1) plane", "directions": {"about": "These are r²SCAN's as relaxed, and those by extent count from form A. Directions and planes are in the conventional cell, and stand for their equivalents, which together may span more dimensions than one path does. All but the lowest had a lighter search, and so are upper bounds.", "r2SCAN_barriers_by_extent_of_travel_eV": {"within the (0 0 1) plane": 2.14, "in all three dimensions": 4.47}, "if_it_never_rests_on_a_host_site": {"r2SCAN_barrier_eV": 0.51, "from_a_form_whose_r2SCAN_energy_is_eV": 1.63, "which_is": "P between the sites, with a displaced S atom 2.0 Å from it. Nearest to the guest are 1 S at 1.98 Å and 1 W at 2.47 Å."}}, "path": {"about": "Structures and energies here are r²SCAN's as relaxed, before the final single points, and energies count from form A. A letter stands for all of a form's copies by symmetry, and a hop may be taken either way. Up to five of the lowest forms are listed, with those on the path. Other atoms than those named may lie well off their sites.", "forms": {"A": {"r2SCAN_energy_eV": 0.0, "is": "P 0.5 Å from a site of S, with a displaced S atom 1.9 Å from it. Nearest to the guest are 1 S at 1.88 Å and 3 W at 2.33 Å."}, "B": {"r2SCAN_energy_eV": 1.63, "is": "P between the sites, with a displaced S atom 2.0 Å from it. Nearest to the guest are 1 S at 1.98 Å and 1 W at 2.47 Å."}, "C": {"r2SCAN_energy_eV": 2.03, "is": "P on a site of S, with a displaced S atom 2.4 Å from it. Nearest to the guest are 1 S at 2.39 Å, 3 W at 2.40 to 2.44 Å and 1 S at 2.96 Å."}, "D": {"r2SCAN_energy_eV": 2.11, "is": "P between the sites. Nearest to the guest are 1 S at 1.91 Å."}, "E": {"r2SCAN_energy_eV": 2.13, "is": "P between the sites. Nearest to the guest are 2 S at 2.07 to 2.14 Å."}}, "hops": [{"hop": 1, "between": ["E", "D"], "largest_moves": "P by 1.0 Å", "r2SCAN_energies_along_it_eV": [2.13, 2.14, 2.13, 2.11, 2.11], "is_the_highest": true}], "a_sequence_of_hops_that_repeats": [1, 1], "at_the_highest_saddle": "Nearest to the guest are 1 S at 1.96 Å and 1 S at 2.31 Å.", "r2SCAN_top_of_the_lowest_path_found_that_passes_through_A_as_relaxed_eV": 3.1}, "r2SCAN_as_relaxed_by_sites_in_the_supercell_eV": {"72": 2.11, "192": 2.14, "72, for the larger cell's form and saddle": 2.11}, "structures": {"about": "The cells are the host's measured ones. The atoms are those within 4.5 Å of the guest, in Å from it, as r²SCAN relaxed them. The saddle needn't lie beside the lowest form.", "space_group": "P6_3/mmc (194)", "conventional_cell_ang": [[3.153, 0.0, 0.0], [-1.577, 2.731, 0.0], [0.0, 0.0, 12.323]], "supercell_ang": [[12.612, 0.0, 0.0], [-6.306, 10.922, 0.0], [0.0, 0.0, 24.646]], "lowest_form": ["P 0.00 0.00 0.00", "S 0.00 0.00 1.88", "W -1.64 -0.95 -1.36", "W 1.65 -0.95 -1.36", "W 0.00 1.90 -1.36", "S 0.00 0.00 -2.88", "S 3.10 -0.02 0.32", "S -1.57 -2.68 0.32", "S 1.57 -2.68 0.32", "S 1.54 2.70 0.32", "S -3.10 -0.02 0.32", "S -1.54 2.70 0.32", "W 0.00 -3.64 -1.21", "W -3.16 1.82 -1.21", "W 3.16 1.82 -1.22", "S 0.00 1.86 3.82", "S -1.61 -0.93 3.82", "S 1.61 -0.93 3.82", "S -1.59 -2.82 -2.82", "S -3.23 0.03 -2.82", "S 3.23 0.03 -2.82", "S 1.64 2.78 -2.82", "S 1.59 -2.82 -2.82", "S -1.65 2.78 -2.82"], "highest_saddle": ["P 0.00 0.00 0.00", "S 0.47 -0.26 -1.88", "S -1.15 0.67 1.89", "S 0.47 -2.05 1.76", "S 2.02 0.63 1.77", "S -2.62 -0.23 -1.66", "S -1.11 2.40 -1.66", "W 0.48 -0.27 3.38", "S -1.08 -2.95 -1.63", "S 2.03 2.42 -1.63", "W -1.16 0.67 -3.34", "S -2.67 -2.05 1.72", "S 0.45 3.35 1.72", "S 2.02 -2.97 -1.63", "S 3.58 -0.25 -1.62", "W 0.47 -2.14 -3.29", "W 2.10 0.67 -3.29", "W -2.72 -0.27 3.35", "W -1.11 2.50 3.35", "S 3.61 -2.07 1.71"]}, "warnings_in_any_run_including_those_set_aside": {"cutoff_below_recommended": "The cutoff of 420 eV is below the recommended 500 eV.", "neb_end_point": "The first end point has a residual force of 0.103 eV/Å, so the barrier from this end point is underestimated.", "barrier_in_doubt": "The path is highest at an end point, so it has no barrier, to the accuracy of force_tolerance.", "lost_moment": "An atom or the cell lost its initial magnetic moment."}, "run_times": ["a first look at one charge, with several r²SCAN relaxations side by side, in our DFT code (73 atoms): 225 s on 16 vCPUs (AMD EPYC).", "a stretch of the search, which is many r²SCAN relaxations and elastic bands, in our DFT code, 4 runs (73 to 193 atoms): 1,894 to 6,445 s each on 16 vCPUs (AMD EPYC).", "r²SCAN single point, in our DFT code, 2 runs (73 atoms): 18 to 23 s each on 16 vCPUs (AMD EPYC).", "r²SCAN single point, at the higher cutoff and on the finer mesh, in our DFT code, 2 runs (193 atoms): 232 to 303 s each on 16 vCPUs (AMD EPYC).", "relaxations in r²SCAN and then in HSE06, in our DFT code (73 atoms): 86 s on 16 vCPUs (AMD EPYC).", "elastic bands in r²SCAN and then in HSE06, with their ends' relaxations, in our DFT code (73 atoms): 381 s on 16 vCPUs (AMD EPYC).", "HSE06 single point, in our DFT code (73 atoms): 69 s on 16 vCPUs (AMD EPYC).", "r²SCAN single points that test a closed shell against spin-polarised states, in our DFT code (193 atoms): 692 s on 16 vCPUs (AMD EPYC).", "r²SCAN and HSE06 single points that test a closed shell against spin-polarised states, in our DFT code, 2 runs (73 atoms): 362 to 406 s each on 16 vCPUs (AMD EPYC)."]}